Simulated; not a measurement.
{"formula": "Li2B6O9F2", "space_group": "Cc", "property": "elastic stiffness", "method": {"name": "r²SCAN, from the stresses under strains of about 1% with the atoms relaxed, at 0 K", "program": "dft", "known_error": "In our tests of r²SCAN on semiconductors and insulators without moments, the bulk modulus was typically 6% from the measured one (167 crystals), and the shear modulus 4%, mostly too high (57)."}, "notes": ["The constants are the independent ones, in Voigt's notation, with x along a and y in the plane of a and b.", "The first three moduli are a polycrystal's, as Hill's means of Reuss's and Voigt's bounds, and they give the sound speeds and the Debye temperature. The hydrostatic bulk modulus is a single crystal's, in the limit of zero pressure. The minimum conductivity is Cahill's estimate of what vibrations alone would carry in the same solid fully disordered, at high temperature, and isn't the crystal's.", "An elastically stable crystal can still have unstable vibrations.", "The remaining notes are on the crystal's structure and ground state.", "The gap in r²SCAN is typically 20 to 30% too narrow, by our tests."], "caution": "Some of these results are doubtful; see the notes after them.", "structure": {"cell": {"a": 4.817, "b": 16.19, "c": 10.027, "beta": 91.91}, "sites": [["Li", "4a", 0, 0.036, 0], ["Li", "4a", 0.0807, 0.2545, 0.17], ["B", "4a", -0.007, 0.0951, 0.707], ["B", "4a", 0.039, 0.3683, 0.6027], ["B", "4a", 0.2295, 0.2573, 0.4608], ["B", "4a", 0.245, 0.4663, 0.765], ["B", "4a", 0.3429, 0.1634, 0.8754], ["B", "4a", 0.4835, 0.148, 0.3419], ["O", "4a", 0.0235, 0.269, 0.3651], ["O", "4a", 0.1549, 0.4178, 0.868], ["O", "4a", 0.1813, 0.153, 0.7664], ["O", "4a", 0.192, 0.4442, 0.6355], ["O", "4a", 0.2514, 0.3057, 0.5701], ["O", "4a", 0.342, 0.1174, 0.9892], ["O", "4a", 0.3822, 0.1636, 0.2157], ["O", "4a", 0.3951, 0.4656, 0.3027], ["O", "4a", 0.4248, 0.1974, 0.4483], ["F", "4a", 0.1241, 0.054, 0.6004], ["F", "4a", 0.2654, 0.3597, 0.1516]], "relaxed_in": "r²SCAN", "starting_structure": "a calculated one from the Materials Project"}, "values": {"bulk_modulus_GPa": 39.7, "shear_modulus_GPa": 19.8, "young_modulus_GPa": 50.9, "poisson_ratio": 0.29, "elastically_stable": true, "elastic_constants_GPa": {"C11": 68.4, "C12": 54.7, "C13": 25.7, "C22": 78.9, "C23": 20.1, "C33": 80.8, "C44": 18.4, "C55": 19.6, "C66": 36.4, "C15": 11.7, "C25": 13.0, "C35": 22.8, "C46": -0.5}, "density_g_per_cm3": 2.22, "hydrostatic_bulk_modulus_GPa": 31.8, "bulk_modulus_bounds_GPa": [31.8, 47.7], "shear_modulus_bounds_GPa": [16.2, 23.4], "universal_anisotropy_index": 2.7, "bulk_over_shear_modulus": 2.01, "young_moduli_along_x_y_z_GPa": [28.6, 34.1, 51.4], "linear_compressibilities_along_x_y_z_per_TPa": [6.32, 8.86, 16.2], "longitudinal_sound_speed_km_per_s": 5.46, "transverse_sound_speed_km_per_s": 2.99, "mean_sound_speed_km_per_s": 3.33, "debye_temperature_K": 456, "minimum_lattice_thermal_conductivity_W_per_m_K": 1.3}, "ground_state": {"method": "r²SCAN", "program": "dft", "energy_above_hull_meV_per_atom": 0, "magnetic_order": "none"}, "notes_on_the_results": {"notes": ["The crystal is so anisotropic that its polycrystal's moduli are only a rough guide."]}, "run_times": {"this_property": ["r²SCAN relaxation in a fixed cell for the elastic constants, 9 runs (38 atoms, 48 k-points): from 28 s (5 steps) to 56 s (6 steps) on 16 vCPUs (AMD EPYC), summing to 6.3 min."]}}